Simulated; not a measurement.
{"formula": "La2AlCrO6", "space_group": "C2/m", "property": "effective masses", "method": {"name": "r²SCAN+U without spin–orbit coupling or phonons, as the bare bands' conductivity masses, averaged over each edge's carriers at 300 K", "program": "The DFT code and BoltzTraP2 26.3.1"}, "notes": ["A carrier's mass is the harmonic mean over directions.", "The distance to the next band is the least at one k-point, among the states within 0.1 eV of the edge.", "The masses are averaged over magnetic domains.", "The moments are held in their order, which a real crystal may have lost at 300 K. Another order, even of nearly the same energy, can halve or double a heavy mass.", "These masses can depend strongly on the U, and with the same U two codes differed by a quarter in one of our tests. Real carriers in such a crystal may hop as small polarons, which are left out.", "The remaining notes are on the crystal's structure and ground state.", "In our tests on oxides, the gap in r²SCAN with a U missed measured ones by 0.5 eV on average, and was about as often too wide as too narrow.", "r²SCAN+U can choose the wrong magnetic order, or give one to a crystal that really has none."], "caution": "Some of these results are doubtful; see the notes after them.", "structure": {"cell": {"a": 9.405, "b": 5.421, "c": 5.466, "beta": 125.47}, "sites": [["La", "4i", 0.2501, 0, 0.7532], ["Al", "2a", 0, 0, 0], ["Cr", "2d", 0, 0.5, 0.5], ["O", "4i", 0.2449, 0, 0.304], ["O", "8j", 0.0312, 0.2455, 0.7866]], "relaxed_in": "r²SCAN+U (U = 1 eV on Cr)", "starting_structure": "a calculated one from the Alexandria database"}, "values": {"electron_mass_mₑ": 0.93, "electron_masses_by_direction_mₑ": {"along b": 0.76, "at 9° from the normal to the ab plane": 0.93, "at 9° from a": 1.2}, "electron_density_of_states_mass_mₑ": 0.9, "effective_density_of_conduction_states_at_300_K_per_cm3": 2.1e+19, "distance_to_the_next_conduction_band_of_its_spin_eV": 0.16, "hole_mass_mₑ": 4.0, "hole_masses_by_direction_mₑ": {"at 5° from the normal to the bc plane": 2.7, "along b": 5.3, "at 5° from c": 5.4}, "hole_density_of_states_mass_mₑ": 5.3, "effective_density_of_valence_states_at_300_K_per_cm3": 3.1e+20, "distance_to_the_next_valence_band_of_its_spin_eV": 0.19}, "ground_state": {"method": "r²SCAN+U", "program": "dft", "energy_above_hull_meV_per_atom": 5, "magnetic_order": "antiferromagnetic"}, "notes_on_the_results": {"notes": ["The magnetic cell is twice as large as the crystal's primitive cell. That folds the bands, so the next band can be the same one, brought from another wavevector.", "The remaining notes are on the crystal's structure and ground state.", "The crystal's relaxation began in space group P2_1/c with 20 atoms in the primitive cell, and ended within 0.03 Å of the higher symmetry of space group C2/m.", "In its magnetic order, a distortion shifts atoms by up to 0.01 Å, which is averaged out in the structure that is given."], "on_the_method": {"known_error": "We have no test on magnets or on bands as narrow as its holes', whose masses depend strongly on the functional and the U, and whose real carriers often hop as small polarons."}}, "run_times": {"this_property": ["r²SCAN+U single point with band energies, 5 runs (20 atoms, 192 k-points, spin-polarised): from 34 s (bands at 222 k-points) to 50 s (bands at 320 k-points) on 16 vCPUs (AMD EPYC), summing to 3.6 min.", "BoltzTraP2, band interpolation and Boltzmann transport (20 atoms, 12 bands, 611 irreducible k-points): 14 s on 4 vCPUs (AMD EPYC).", "Together these used 58 vCPU-minutes."]}}